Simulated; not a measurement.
{"step": "AlCpCl2* → AlCpCl* + Cl*", "abbreviations": {"Cp": "cyclopentadienyl, C5H5"}, "face": "D0₂₃-ZrAl₃(110)", "about": "Part of a network of reactions for the thermal atomic layer deposition of ZrAl3 on itself. The slab was cut from the crystal at rev-vdW-DF2's lattice (a = 4.007, c = 17.296 Å), and is 8.6 Å thick, with its lowest 57% of atoms held and Al outermost. In rev-vdW-DF2 it had the lowest surface energy of 26 endings of 5 low-index faces that aren't polar, each in its smallest cell, at chemical potentials midway between those of the film's equilibria with its two neighbouring solids. In rev-vdW-DF2's tests of this slab with Cl, CO and an adatom, a finer k-mesh than the energies' moved an energy of adsorption by up to 0.03 eV (1.9%), a wider cell (where the site was the same) by 0.01 eV (0.7%), and more held layers by 0.05 eV (3.6%), where the percentages are of those energies' mean size. The film is taken to be this form of the crystal, though it may grow in another, or be amorphous.", "method": "Plane-wave PAW DFT in our DFT code. rev-vdW-DF2 made the structures and vibrations, from starts that learned potentials proposed, and r²SCAN+rVV10, optB88-vdW and RPBE are single points on those structures. optB88-vdW is close kin to rev-vdW-DF2, so their agreement shows little, and RPBE has no dispersion, so it binds large fragments too weakly. A star marks what is adsorbed. Each fragment is alone in its cell on a clean face, where a film that grows is crowded and rough. Energies are electronic, with no zero-point energy unless they say so. The slab is Al66Zr18, with its lowest 48 atoms held, in a cell of 1.47 nm² by 25 Å, with a dipole correction. Its k-mesh is 2×2 shifted for structures and 3×3 shifted for energies, which are extrapolated from a Gaussian smearing of 0.2 eV. Each energy had a search for lower electronic states. rev-vdW-DF2's also tested for a magnet, and the other methods have spin only where it found one. Wavenumbers are with the slab held still, so by the reduced mass the stretch of a bond to one of its atoms is too low, by up to about half where that atom is much the lighter. Reactants and products are each at their lowest found, and apart, from runs that aren't among those timed here. Free molecules and solids were relaxed in rev-vdW-DF2 too, in cells and meshes of their own, and each method has one cutoff for them and the slab. Atoms count as bonded within 1.22 times the sum of their covalent radii plus 0.1 Å, and hollows of different stacking aren't told apart.", "search": "The learned potential PET-MAD began 18 scans and 40 guesses with the bonds half made, and refined the lowest, which it also tried at 24 other places. Another learned potential climbed from 32 copies of the lowest tops. DFT tried 4 of the lowest paths, and a lower one may exist. Moves between sites and conformers are taken to be faster than the step. One calculator jumped between all these structures, which is the likely cause of any warning on its trajectory's energy.", "known_errors": ["Against 15 barriers of small molecules on Ru, Rh, Ir and NiAl, derived from measurements (three are those of functionals that match molecular beams, one of them RPBE), the mean absolute error was 0.41 eV (46% of the mean size) in rev-vdW-DF2, 0.50 (55%) in r²SCAN+rVV10, 0.35 (39%) in optB88-vdW and 0.16 (18%) in RPBE. On average rev-vdW-DF2 put the 7 from the gas 0.56 eV (77%) too low, the 5 splittings on the surface 0.29 eV (31%) too low and the 3 recombinations 0.28 eV (22%) too high. In rev-vdW-DF2, 29 differences between them of over 0.2 eV (0.87 on average) were 58% off, and 86% had the right sign. So rev-vdW-DF2 missed our pass mark (0.2 eV and 25%, with differences under 50% off and 85% right in sign). RPBE met it. Trends between faces are barely tested. No measured case had a halogen, a precursor or a large ligand, or was on Mo or a silicide.", "In all 26 whole reactions that were checked against tabulated enthalpies (of metal halides, carbonyls and RuO₄), all four methods put the way from the gaseous precursor to the film too far uphill, by a mean 1.6 to 1.9 eV a molecule (47% to 57% of the mean size). Their spread doesn't show this error, and how it's shared among the steps is unknown.", "A random 162 steps were searched again on PET-MAD alone, about three times as hard and from another seed. In rev-vdW-DF2 its top was over 0.1 eV lower (about 14% of a typical barrier) in 24, and that much higher in 11. Only 10 of the lower ones were converged saddles that lead to the products, and those were at most 0.5 eV lower.", "As a test of the program alone, VASP made r²SCAN+rVV10 single points on the same structures for 1099 steps of smaller fragments without spin. Its barriers differed from our DFT code's by a mean 0.004 eV (0.6% of their mean size), and by at most 0.03."], "outcome": "The top is a saddle that was converged on DFT's forces, with a negative curvature along its mode. DFT relaxations from its two sides gave the structures before and after it. Those could stop at 0.05 eV/Å, so either may be a shelf and no true minimum.", "top_above_the_reactants_eV": {"rev-vdW-DF2": 0.07, "r²SCAN+rVV10": 0.1, "optB88-vdW": 0.07, "RPBE": 0.04, "range": "0.06 eV, of values near zero (0.03 eV without RPBE)"}, "top_above_the_free_molecule_eV": {"rev-vdW-DF2": -2.27, "r²SCAN+rVV10": -2.22, "optB88-vdW": -2.26, "RPBE": -1.03, "range": "1.24 eV, 64% of their mean size (0.05 eV without RPBE)", "signs": "agree"}, "reaction_energy_eV": {"rev-vdW-DF2": -0.01, "r²SCAN+rVV10": 0.0, "optB88-vdW": 0.01, "RPBE": -0.13, "range": "0.14 eV, of values near zero (0.02 eV without RPBE)", "signs": "too near zero to tell"}, "rates": {"about": "By transition-state theory, at kT/h over the highest in free energy of the top and the two sides, with no tunnelling, diffusion or count of equivalent paths. Where two fragments meet, a constant is per site, and is to be multiplied by both coverages. The adsorbate's atoms vibrate harmonically on a rigid slab, with imaginary modes and those under 50 cm⁻¹ raised to that, which understates the entropy of what is loosely bound.", "°C": [200, 300, 400], "forward": {"rev-vdW-DF2_zero_point_change_to_the_top_eV": -0.01, "rev-vdW-DF2_prefactor_over_the_top_at_300_°C_per_s": "4.5e+12", "log10_rate_constant_per_s": {"rev-vdW-DF2": [12.0, 12.1, 12.2], "r²SCAN+rVV10": [11.7, 11.9, 12.0], "optB88-vdW": [12.0, 12.1, 12.2], "RPBE": [12.3, 12.4, 12.4], "range": [0.6, 0.5, 0.4], "range_without_RPBE": [0.3, 0.2, 0.2]}}, "backward": {"rev-vdW-DF2_zero_point_change_to_the_top_eV": 0.0, "rev-vdW-DF2_prefactor_over_the_top_at_300_°C_per_s": "1.8e+12", "log10_rate_constant_per_s": {"rev-vdW-DF2": [11.3, 11.5, 11.6], "r²SCAN+rVV10": [11.2, 11.4, 11.5], "optB88-vdW": [11.6, 11.7, 11.8], "RPBE": [10.4, 10.7, 10.9], "range": [1.2, 1.0, 0.9], "range_without_RPBE": [0.4, 0.3, 0.3]}}, "from_the_gas": {"about": "Of an ideal gas that is trapped at every collision, and then either leaves or takes this step, on 15 sites a nm².", "collisions_per_site_and_s_at_10_Pa": [6300.0, 5700.0, 5300.0], "log10_chance_per_collision": {"rev-vdW-DF2": [0.0, 0.0, 0.0], "r²SCAN+rVV10": [0.0, 0.0, 0.0], "optB88-vdW": [0.0, 0.0, 0.0], "RPBE": [0.0, 0.0, 0.0], "range": [0.0, 0.0, 0.0], "range_without_RPBE": [0.0, 0.0, 0.0]}}}, "in_rev-vdW-DF2": {"apart": {"AlCpCl2*": "Al to 2 Al and 1 Zr; Cl to 1 Al (×2)", "AlCpCl*": "Al to 4 Al and 1 Zr; Cl to 1 Al", "Cl*": "Cl to 2 Al"}, "along_the_path": {"before": {"eV_against_the_top_on_the_structures_mesh": -0.08, "parting_Al1–Cl13_Å": 2.44, "bonded": "Al to 2 Al and 1 Zr; Cl to 1 Al (×2)"}, "top": {"eV_against_the_top_on_the_structures_mesh": 0.0, "parting_Al1–Cl13_Å": 3.13, "bonded": "Al to 4 Al and 1 Zr; Cl to 1 Al (×2)"}, "after": {"eV_against_the_top_on_the_structures_mesh": -0.12, "parting_Al1–Cl13_Å": 3.81, "bonded": "Al to 4 Al and 1 Zr; Cl to 1 Al; Cl to 2 Al"}}, "at_the_top": {"bonds_to_the_slab_Å": {"Al1–Zr(s)": [2.72], "Al1–Al(s)": [2.84, 2.93, 3.01, 3.14], "Cl12–Al(s)": [2.41], "Cl13–Al(s)": [2.26]}, "own_bonds_Å": {"Al1–C2": 2.09, "C2–C4": 1.44, "C4–C6": 1.4, "C6–C8": 1.43, "C2–C10": 1.45, "C8–C10": 1.4, "Al1–Cl12": 2.37}, "bader_charge_e": -1.48, "bader_charges_e": {"Al1": 0.93, "C2": -0.47, "C4": -0.1, "C6": -0.19, "C8": -0.09, "C10": -0.13, "Cl12": -0.87, "Cl13": -0.83}, "work_function_eV": {"clean": 4.21, "with_it": 4.21}, "d_band_centre_of_the_bonded_atoms_when_clean_eV": 1.24, "largest_move_of_a_slab_atom_Å": 0.11, "wavenumbers_cm-1": "48i 46 63 73 77 92 125 131 148 166 194 204 252 293 404 584 616 747 765 776 819 823 861 882 976 999 1045 1053 1100 1236 1321 1362 1398 1444 3090 3102 3114 3124 3129", "structure_Å": "Al1 0.00 0.00 1.29; C2 -0.34 1.05 3.06; H3 0.33 0.50 3.72; C4 -0.09 2.40 2.63; H5 0.88 2.89 2.66; C6 -1.31 2.96 2.23; H7 -1.47 4.00 1.93; C8 -2.34 1.99 2.42; H9 -3.40 2.15 2.22; C10 -1.77 0.83 2.94; H11 -2.29 -0.08 3.24; Cl12 0.12 -2.11 2.35; Cl13 2.98 0.21 2.21; Zr(s) 0.13 0.09 -1.43; Al(s) 2.63 -0.43 0.07; Al(s) 0.67 -2.46 0.03; Al(s) -2.50 0.63 -0.26; Al(s) -0.45 2.72 -0.21"}}, "notes": ["No barrier was sought between the gas and its adsorbed state."], "run_times": ["a search for a fragment's poses with the learned potential PET-MAD (97 atoms): 692 s on 16 vCPUs (Intel Xeon).", "a search for a step's saddles with the learned potential PET-MAD (97 atoms): 854 s on 16 vCPUs (Intel Xeon).", "rev-vdW-DF2 search for a saddle and its ends in our DFT code, with the learned potential PET-MAD choosing the steps, 2 runs (97 atoms): 247 to 1,460 s each on 16 vCPUs (AMD EPYC, Intel Xeon).", "rev-vdW-DF2 relaxation of a slab in our DFT code (84 atoms): 34 s on 16 vCPUs (Intel Xeon).", "rev-vdW-DF2 single point on a slab in our DFT code, with a search for lower electronic states, 3 runs (84 to 97 atoms): 63 to 330 s each on 16 vCPUs (AMD EPYC, Intel Xeon).", "r²SCAN+rVV10 single point on a slab in our DFT code, with a search for lower electronic states, 2 runs (84 to 97 atoms): 99 to 511 s each on 16 vCPUs (AMD EPYC, Intel Xeon).", "optB88-vdW single point on a slab in our DFT code, with a search for lower electronic states, 2 runs (84 to 97 atoms): 56 to 64 s each on 16 vCPUs (AMD EPYC, Intel Xeon).", "RPBE single point on a slab in our DFT code, with a search for lower electronic states, 2 runs (84 to 97 atoms): 31 to 114 s each on 16 vCPUs (AMD EPYC, Intel Xeon).", "searches for saddles and their ends with a learned potential, and not DFT (97 atoms): 17 s on one shared H100.", "rev-vdW-DF2 force constants of an adsorbate by finite differences in our DFT code, 3 runs (97 atoms): 294 to 595 s each on 16 vCPUs (AMD EPYC, Intel Xeon)."]}